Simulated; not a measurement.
{"material": "amorphous Si₆₅N₃₅ at 2.403 g/cm³", "family": "covalent amorphous films", "design": {"base": "Si", "second": "N", "second_percent": 35, "third": null, "third_percent": 0, "fourth": null, "fourth_percent": 0, "packing": 90}, "nominal_atomic_percent": {"N": 35.0, "Si": 65.0}, "method": "One cell of this glass, which learned potentials quenched from the melt and DFT then relaxed. One cell's values scatter about the glass's. Springs hindered gas molecules from forming while it was hot, and where there is Si they also hinder any O from bonding to C or H. The density is an input. So fast a quench leaves far more dangling bonds than a real film has, and the composition may really crystallise or unmix. VASP then calculated the cells in r²SCAN+rVV10 at one k-point, without spin. A learned potential proposes how the ions follow a strain or a field, and directions in which it slides are pinned. That can leave one cell's modulus a fifth too high. The moduli are Voigt's averages, an upper bound. Neighbours are counted within 0.4 Å of the sum of their covalent radii but not across four-membered rings, and their means are over the atoms other than hydrogen. The mean bond length averages each kind of bond's median, and leaves out bonds to hydrogen. The formation energy is from the elements' crystals and molecules, with no correction. The electrons' responses are plain r²SCAN's. The spectrum is of independent electrons on a finer mesh, with the empty bands raised by HSE06's shift. The index is at 633 nm, from ε∞ in a finite field, with that spectrum's dispersion.", "check_against_measurements": {"summary": "Against measurements on deposited films, at their measured densities, this method's mean error, and its root-mean-square error in a change, were: Young's modulus 15% high and 31% (9 cases, and 4 with no value); index 31% high and 76% (10 cases, and 7 with no value); dielectric constant κ 4% low and 23% (13 cases, and 1 with no value). Over amorphous materials of all sorts, they were 1% high and 2% for 50 bond lengths, and 1% high and 13% for 53 coordination numbers. The index did no better than predicting no change. No formation energy or thermal conductivity was compared.", "properties": {"Young's modulus": {"bar": "missed, with an error in a change of 31%, against a bar of 22% and 143% for predicting no change", "least_change_taken_as_resolved": "37%"}, "dielectric constant κ": {"bar": "missed, with an error in a change of 23%, against a bar of 15% and 40% for predicting no change", "least_change_taken_as_resolved": "27%"}, "mean bond length": {"bar": "missed, with an error in a change of 2.7% among films, against a bar of 2% and 22% for predicting no change", "least_change_taken_as_resolved": "4%"}, "mean coordination number": {"bar": "missed, with an error in a change of 13% (15% among films), against a bar of 10% and 69% for predicting no change", "least_change_taken_as_resolved": "17%"}}, "failed": {"refractive index": "an error in a change of 76%, against a bar of 3.5% and 18% for predicting no change"}}, "atoms_in_the_cell": {"N": 34, "Si": 64}, "density_g_per_cm3": 2.403, "youngs_modulus_gpa": 135.971, "mean_coordination": 3.571, "mean_bond_length_angstrom": 2.018, "formation_energy_ev_per_atom": -0.483, "pressure_gpa": -1.961, "bulk_modulus_gpa": 91.801, "shear_modulus_gpa": 54.252, "failures": [], "structure_from_the_learned_potential": {"cubic_cell_side_angstrom": 11.625, "positions_angstrom": {"N": [[3.284, 9.365, 1.707], [2.549, 2.462, 0.527], [0.377, 10.416, 5.382], [3.318, 4.554, 2.438], [4.228, 6.773, 1.076], [2.212, 0.35, 2.286], [9.908, 9.453, 3.847], [1.17, 2.894, 2.916], [5.737, 10.986, 3.648], [2.774, 1.375, 9.541], [4.666, 8.287, 3.765], [0.8, 9.541, 2.717], [2.674, 11.531, 6.995], [4.856, 3.959, 0.076], [5.309, 1.339, 6.899], [6.523, 7.774, 11.466], [2.226, 7.098, 3.021], [5.757, 10.276, 0.826], [4.882, 1.327, 1.689], [4.52, 11.029, 8.835], [1.496, 1.21, 4.942], [3.742, 5.864, 5.117], [11.24, 0.389, 3.092], [5.589, 3.7, 8.834], [6.694, 9.879, 9.728], [1.876, 2.595, 7.332], [4.22, 8.849, 10.689], [3.456, 11.447, 11.506], [2.829, 4.035, 9.687], [5.029, 10.131, 6.132], [4.96, 8.251, 8.125], [4.716, 6.116, 9.961], [5.619, 1.417, 10.684], [2.939, 10.433, 4.345]], "Si": [[1.117, 1.251, 3.268], [0.87, 2.519, 5.907], [9.211, 6.4, 4.783], [4.127, 9.971, 0.358], [11.603, 4.803, 0.989], [1.907, 11.246, 5.485], [0.715, 7.808, 2.453], [5.116, 7.042, 4.904], [7.009, 0.746, 6.662], [8.38, 5.556, 9.753], [11.37, 4.478, 8.629], [7.376, 3.455, 9.074], [4.393, 11.453, 7.159], [10.585, 6.549, 9.454], [2.062, 2.666, 10.507], [3.755, 5.124, 6.755], [5.749, 8.592, 6.625], [10.774, 10.402, 6.626], [10.29, 4.678, 3.394], [5.634, 2.409, 0.518], [9.551, 7.78, 0.933], [5.066, 6.519, 8.297], [7.295, 6.071, 7.679], [9.091, 10.008, 0.35], [4.178, 0.537, 10.101], [7.634, 11.127, 8.888], [5.066, 9.475, 9.308], [2.625, 5.546, 3.759], [6.932, 9.468, 11.413], [9.41, 2.101, 0.028], [11.553, 6.962, 0.133], [7.035, 5.805, 4.218], [11.326, 10.384, 3.743], [9.795, 10.535, 9.638], [7.3, 11.364, 4.424], [8.24, 8.05, 6.736], [4.502, 4.387, 10.056], [7.694, 6.569, 0.22], [0.779, 4.09, 4.18], [8.883, 9.806, 5.227], [7.337, 1.415, 10.193], [10.578, 2.551, 7.342], [10.084, 8.604, 8.21], [8.315, 2.66, 6.976], [9.995, 1.318, 2.276], [11.325, 3.313, 10.719], [4.884, 7.322, 11.197], [1.903, 1.031, 8.105], [8.837, 2.804, 3.59], [3.673, 7.83, 2.374], [8.261, 11.531, 2.09], [10.073, 7.808, 3.222], [3.257, 1.006, 1.132], [5.221, 3.185, 7.151], [1.993, 3.696, 1.648], [11.168, 0.432, 8.323], [6.886, 5.165, 1.975], [4.632, 5.079, 1.431], [7.046, 4.316, 6.061], [4.588, 9.962, 4.435], [5.949, 11.545, 1.998], [7.745, 3.065, 1.451], [2.304, 10.325, 2.719], [2.038, 4.176, 8.103]]}}, "structure_relaxed_by_dft": {"cubic_cell_side_angstrom": 11.625, "positions_angstrom": {"N": [[3.313, 9.381, 1.714], [2.543, 2.473, 0.537], [0.395, 10.407, 5.379], [3.301, 4.57, 2.444], [4.243, 6.774, 1.086], [2.234, 0.361, 2.298], [9.915, 9.461, 3.826], [1.175, 2.903, 2.945], [5.757, 10.993, 3.636], [2.751, 1.356, 9.559], [4.686, 8.29, 3.768], [0.815, 9.543, 2.715], [2.678, 11.519, 7.005], [4.852, 3.967, 0.077], [5.307, 1.354, 6.93], [6.515, 7.776, 11.465], [2.245, 7.111, 3.024], [5.778, 10.297, 0.798], [4.907, 1.339, 1.686], [4.511, 11.03, 8.84], [1.515, 1.199, 4.956], [3.735, 5.887, 5.132], [11.272, 0.391, 3.11], [5.602, 3.708, 8.844], [6.678, 9.845, 9.688], [1.892, 2.573, 7.336], [4.204, 8.851, 10.693], [3.461, 11.462, 11.516], [2.831, 4.017, 9.679], [5.045, 10.141, 6.131], [4.9, 8.249, 8.111], [4.704, 6.121, 9.957], [5.605, 1.433, 10.666], [2.952, 10.429, 4.347]], "Si": [[1.145, 1.261, 3.285], [0.883, 2.5, 5.919], [9.207, 6.424, 4.725], [4.137, 9.983, 0.353], [11.555, 4.761, 0.971], [1.925, 11.233, 5.497], [0.741, 7.814, 2.439], [5.124, 7.048, 4.918], [7.014, 0.75, 6.723], [8.362, 5.571, 9.778], [11.38, 4.469, 8.6], [7.395, 3.473, 9.118], [4.398, 11.458, 7.165], [10.569, 6.522, 9.436], [2.054, 2.662, 10.508], [3.754, 5.126, 6.755], [5.77, 8.607, 6.649], [10.794, 10.369, 6.626], [10.232, 4.652, 3.446], [5.633, 2.423, 0.502], [9.534, 7.792, 0.91], [5.054, 6.523, 8.287], [7.294, 6.072, 7.695], [9.096, 10.003, 0.291], [4.177, 0.54, 10.098], [7.596, 11.131, 8.888], [5.034, 9.463, 9.294], [2.617, 5.561, 3.779], [6.93, 9.463, 11.374], [9.425, 2.056, 0.025], [11.539, 6.946, 0.151], [7.022, 5.782, 4.225], [11.337, 10.385, 3.742], [9.77, 10.524, 9.599], [7.281, 11.419, 4.485], [8.19, 8.068, 6.758], [4.494, 4.391, 10.051], [7.678, 6.566, 0.229], [0.758, 4.098, 4.206], [8.89, 9.831, 5.202], [7.331, 1.411, 10.194], [10.58, 2.529, 7.345], [10.068, 8.593, 8.193], [8.309, 2.677, 7.042], [10.044, 1.305, 2.271], [11.306, 3.29, 10.666], [4.874, 7.324, 11.191], [1.892, 1.01, 8.116], [8.812, 2.738, 3.562], [3.699, 7.843, 2.374], [8.306, 11.542, 2.035], [10.07, 7.829, 3.174], [3.268, 1.019, 1.14], [5.201, 3.185, 7.164], [1.975, 3.702, 1.656], [11.172, 0.414, 8.306], [6.889, 5.156, 1.993], [4.633, 5.077, 1.443], [7.04, 4.308, 6.075], [4.604, 9.97, 4.435], [5.974, 11.555, 1.984], [7.757, 3.064, 1.419], [2.322, 10.331, 2.721], [2.039, 4.171, 8.093]]}}, "run_times": ["melt and quenches on learned NEPs in LAMMPS, and an anneal on PET-MAD-S 1.6, 6 runs (97 to 102 atoms): 2,569 to 2,883 s each on 4 vCPUs (AMD EPYC).", "r²SCAN+rVV10 relaxation in VASP, 6 runs (97 to 102 atoms): 398 to 651 s each on 16 vCPUs (AMD EPYC, Intel Xeon).", "r²SCAN response to a field in VASP, 3 runs (97 to 102 atoms): 1,447 to 2,563 s each on 16 vCPUs (AMD EPYC).", "r²SCAN response to a field in VASP (again, by damped steps, as the Born charges had missed their sum rule), 2 runs (97 to 102 atoms): 5,334 to 6,887 s each on 16 vCPUs (AMD EPYC, Intel Xeon).", "r²SCAN+rVV10 force constants in VASP, 3 runs (97 to 102 atoms): 457 to 1,042 s each on 16 vCPUs (AMD EPYC, Intel Xeon).", "r²SCAN+rVV10 elastic constants in VASP, 6 runs (97 to 102 atoms): 678 to 1,372 s each on 16 vCPUs (AMD EPYC, Intel Xeon).", "HSE06 levels in VASP, 4 runs (97 to 102 atoms): 99 to 596 s each on 16 vCPUs (AMD EPYC, Intel Xeon).", "r²SCAN optical spectrum in VASP, 4 runs (97 to 102 atoms): 419 to 721 s each on 16 vCPUs (AMD EPYC).", "r²SCAN response to a field in VASP, with no result: 114 s on 16 vCPUs (AMD EPYC)."]}